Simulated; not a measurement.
{"material": "amorphous SiO₂/largely crystalline HfO₂ with an oxide layer of 50% Ce and 50% Sn", "family": "dipole layers between amorphous silica and largely crystalline hafnia", "design": {"dopant": "Sn", "codopant": "Ce", "share": 50}, "added_cations_1e14_per_cm2": {"Ce": 3.63, "Sn": 3.63}, "method": "Learned potentials made this structure. NEP89 quenched the two films, and PET-MAD relaxed them, and then, with every mass set to 25 u, melted the middle of the stack at 5000 K, held it at 3200 K for 4.5 ps, cooled it to 1400 K in 9 ps and then to 100 K, and relaxed it. r²SCAN at 500 eV (PAW, Γ point, dipole correction) then relaxed it for up to 12 steps, towards 0.12 eV/Å. Atoms tagged 0 stayed where the potentials put them, and those tagged 2 moved as one body. The undoped stacks' and crystalline oxides' values were calculated beforehand in the DFT code, with the same PAW files. A threshold shift is the vacuum step of a blank, which is the same stack with a layer of HfO₂, less this stack's.", "check_against_measurements": "This method missed its check: for six elements, differences between mean shifts were 0.32 V off, where 0.25 was allowed and predicting no change gives 0.44. That supports a large change's direction, and not its size. The other quantities are unchecked. No measured shift was compared for Ce. No measured shift was compared for Sn.", "limits": "There is no silicon channel, gate metal or fixed charge, and the layer was put at the interface by hand. The potentials have no explicit long-range electrostatics. PET-MAD's energies favour large dipoles more than r²SCAN's do, so it probably exaggerates differences between layers. The slab's free faces can set its gap. The melt's height is fixed by an assumed volume for each oxide, which the added thickness mostly repeats.", "note": "This is one small glass. Its step scatters from glass to glass by 0.6 to 1.2 V, depending on the layer, so only the mean of many is a prediction. A state's shares are as the DFT code divides it among the atoms, and another division would give other shares.", "zero_of_the_shifts": "The blank only adds HfO₂ to HfO₂, which should shift nothing, yet its vacuum step lies 0.26 ± 0.05 V from that of the stack with no layer, for an unknown cause. So the zero of these shifts is unsure by about that much, and those from the blank were mostly more negative than the measured ones.", "threshold_shift_of_all_cells_V": {"mean": -0.331, "standard_error": 0.055, "cells": 119, "mean_from_the_stack_with_no_layer": -0.073}, "r2SCAN": {"vacuum_step_hafnia_less_silica_eV": -0.476, "slab_gap_eV": 1.192, "highest_filled_state_shares": {"O": 0.93, "Si": 0.0, "Hf": 0.02, "Sn": 0.01, "Ce": 0.04}, "lowest_empty_state_shares": {"O": 0.03, "Si": 0.0, "Hf": 0.0, "Sn": 0.0, "Ce": 0.96}, "threshold_shift_V": -0.89, "largest_force_left_eV_per_angstrom": 0.069, "dopants": {"Ce": {"effective_coordination_number": 4.29, "oxygen_bond_angstrom": 2.176, "share_of_its_oxygens_on_Si": 0.44, "share_of_its_oxygens_on_Hf": 0.44}, "Sn": {"effective_coordination_number": 5.15, "oxygen_bond_angstrom": 2.036, "share_of_its_oxygens_on_Si": 0.57, "share_of_its_oxygens_on_Hf": 0.48}}, "Si_O_Si_bridges": 40, "oxygens_on_one_Si": 16, "O_O_bonds": 0}, "structure_from_the_learned_potentials": {"cell_angstrom": [10.5, 10.5, 30.0], "elements": "O O O O O Si Si O Si Si Si Si O O O O O O Si O O O Si O Si Si O Si Si O O O O O O Si O O O O Si O O O O Si Si Si O O O Si Si Si O O O O O O O Si O O O Si O O Si Si O O Hf O O O Hf Hf O O O O Hf O O Hf O O Hf O Hf O O O Hf O O O O O Hf Hf O O O O O O O Hf O O O O O O O Hf Hf Hf Hf O O O O O Hf O O Hf Hf O O Hf Hf O O Hf Hf O Hf Hf O O Sn O O O Sn Sn O O Ce O O O Ce O Ce O O O Ce O Sn O O O", "tags": "000111011101001011000011101100111010001100010100101011000010011110001111122112112121112111222211122221122222211211121122211122222212112112111221111111111111111111111111", "positions_angstrom": [[0.65, 7.372, 8.906], [7.923, 1.244, 9.135], [8.606, 9.774, 6.122], [0.347, 3.269, 12.687], [2.751, 10.262, 11.589], [7.472, 7.058, 10.276], [7.054, 9.508, 6.564], [6.02, 7.731, 10.662], [8.037, 2.851, 9.481], [5.139, 3.98, 13.339], [3.577, 5.791, 7.497], [3.292, 9.661, 13.05], [9.646, 9.429, 8.429], [1.666, 3.479, 5.57], [1.638, 6.828, 13.931], [0.365, 2.667, 7.668], [3.758, 4.119, 14.183], [5.633, 5.475, 12.952], [6.63, 6.561, 7.3], [2.725, 1.775, 7.191], [2.504, 6.864, 6.898], [7.392, 6.573, 8.744], [0.35, 1.7, 13.222], [0.582, 1.04, 11.741], [5.314, 0.39, 14.841], [6.426, 0.661, 8.872], [5.502, 0.968, 10.208], [8.433, 5.346, 12.63], [10.016, 9.482, 6.861], [9.395, 3.806, 5.797], [9.34, 3.204, 10.371], [7.611, 5.844, 11.308], [4.286, 1.332, 15.694], [0.58, 0.2, 6.678], [5.046, 2.859, 12.175], [1.262, 1.297, 7.681], [8.175, 3.65, 8.11], [7.003, 2.709, 5.871], [6.616, 3.305, 10.142], [3.318, 5.432, 11.486], [0.353, 3.848, 6.521], [1.536, 0.612, 9.11], [5.041, 6.431, 7.588], [3.896, 3.237, 9.958], [3.737, 4.37, 6.751], [5.332, 8.504, 16.895], [5.783, 1.675, 6.18], [3.136, 2.977, 6.186], [5.339, 9.157, 18.442], [4.432, 2.27, 5.453], [2.314, 9.559, 14.372], [7.929, 3.869, 6.524], [2.889, 4.498, 10.21], [1.408, 0.082, 10.725], [6.676, 9.743, 8.137], [6.801, 7.912, 6.395], [5.627, 1.62, 7.814], [6.175, 0.134, 5.738], [6.126, 3.4, 14.455], [0.434, 5.36, 7.138], [0.163, 8.031, 6.445], [10.146, 8.451, 9.612], [0.564, 9.211, 10.668], [9.99, 5.396, 11.93], [4.599, 0.05, 13.407], [0.928, 6.899, 7.351], [2.892, 5.455, 8.928], [7.207, 5.324, 6.413], [5.247, 2.552, 10.611], [10.431, 3.968, 11.26], [1.349, 4.06, 10.475], [3.759, 8.128, 12.74], [10.305, 2.53, 19.341], [1.575, 0.106, 22.534], [10.319, 8.211, 24.544], [6.811, 6.489, 20.903], [6.882, 7.758, 19.219], [3.322, 1.523, 23.018], [0.044, 9.228, 20.149], [10.345, 1.151, 20.906], [6.824, 0.153, 24.489], [0.929, 4.296, 18.667], [10.32, 6.771, 23.021], [5.026, 6.702, 19.075], [3.18, 4.061, 20.527], [8.613, 5.108, 20.434], [5.071, 7.886, 22.731], [6.862, 4.009, 20.519], [1.725, 10.393, 20.302], [8.749, 3.993, 15.614], [5.072, 9.359, 24.119], [8.582, 5.357, 22.535], [3.321, 0.153, 24.49], [8.568, 7.883, 22.733], [3.466, 2.544, 19.296], [3.498, 9.196, 20.62], [8.138, 3.786, 12.859], [6.818, 8.212, 24.547], [5.071, 2.637, 22.727], [6.823, 5.402, 24.49], [5.072, 4.108, 24.118], [1.469, 5.354, 20.366], [0.275, 8.665, 16.939], [10.324, 5.402, 24.494], [3.322, 5.404, 24.492], [3.322, 8.213, 24.545], [8.583, 0.106, 22.535], [1.574, 5.356, 22.535], [10.324, 0.151, 24.492], [10.117, 7.818, 18.71], [1.346, 4.973, 15.814], [8.572, 2.634, 22.732], [1.581, 6.902, 18.788], [5.126, 1.36, 19.01], [1.621, 1.547, 19.09], [1.571, 7.884, 22.734], [8.471, 9.049, 18.79], [10.317, 4.338, 16.938], [3.32, 6.774, 23.02], [6.819, 6.773, 23.021], [1.572, 9.358, 24.12], [8.624, 1.324, 19.019], [3.231, 6.517, 20.85], [10.292, 3.923, 20.836], [5.076, 0.11, 22.534], [10.324, 2.962, 24.542], [8.572, 9.357, 24.12], [6.82, 2.963, 24.543], [1.574, 2.634, 22.73], [1.574, 4.108, 24.119], [8.636, 10.351, 20.383], [3.324, 2.962, 24.544], [6.806, 9.207, 20.656], [5.034, 5.208, 20.414], [6.821, 1.524, 23.019], [10.307, 6.533, 20.798], [0.167, 2.3, 17.037], [8.575, 4.108, 24.119], [5.172, 10.418, 20.422], [6.868, 1.237, 20.868], [6.926, 2.548, 19.074], [10.323, 1.521, 23.018], [5.073, 5.359, 22.533], [2.984, 2.807, 17.318], [4.766, 6.799, 11.84], [3.392, 1.226, 20.908], [8.296, 6.32, 13.917], [6.04, 5.306, 16.263], [7.798, 6.005, 15.849], [3.348, 7.918, 19.035], [3.842, 7.76, 16.894], [2.355, 9.671, 18.431], [1.712, 7.826, 15.809], [9.556, 6.272, 16.739], [8.504, 6.537, 18.998], [5.397, 9.466, 15.634], [5.003, 3.511, 16.453], [6.822, 0.896, 14.61], [1.76, 4.833, 13.798], [5.056, 3.873, 18.799], [1.506, 1.784, 14.35], [6.739, 7.648, 16.975], [1.952, 1.18, 16.445], [6.715, 2.571, 17.074], [7.947, 2.524, 14.464], [8.813, 7.956, 10.387], [9.434, 1.345, 13.868], [8.762, 3.852, 18.681]]}, "structure_after_r2SCAN": {"cell_angstrom": [10.5, 10.5, 30.0], "elements": "O O O O O Si Si O Si Si Si Si O O O O O O Si O O O Si O Si Si O Si Si O O O O O O Si O O O O Si O O O O Si Si Si O O O Si Si Si O O O O O O O Si O O O Si O O Si Si O O Hf O O O Hf Hf O O O O Hf O O Hf O O Hf O Hf O O O Hf O O O O O Hf Hf O O O O O O O Hf O O O O O O O Hf Hf Hf Hf O O O O O Hf O O Hf Hf O O Hf Hf O O Hf Hf O Hf Hf O O Sn O O O Sn Sn O O Ce O O O Ce O Ce O O O Ce O Sn O O O", "tags": "000111011101001011000011101100111010001100010100101011000010011110001111122112112121112111222211122221122222211211121122211122222212112112111221111111111111111111111111", "positions_angstrom": [[0.65, 7.372, 8.906], [7.923, 1.244, 9.135], [8.606, 9.774, 6.122], [0.456, 3.263, 12.629], [2.819, 10.186, 11.53], [7.532, 7.027, 10.278], [7.054, 9.508, 6.564], [6.095, 7.705, 10.69], [8.066, 2.839, 9.48], [5.277, 3.926, 13.228], [3.577, 5.791, 7.497], [3.448, 9.604, 12.954], [9.646, 9.429, 8.429], [1.666, 3.479, 5.57], [1.649, 6.774, 13.824], [0.365, 2.667, 7.668], [3.978, 4.158, 14.172], [5.778, 5.404, 12.803], [6.63, 6.561, 7.3], [2.725, 1.775, 7.191], [2.504, 6.864, 6.898], [7.392, 6.573, 8.744], [0.54, 1.712, 13.176], [0.66, 1.022, 11.706], [5.64, 0.274, 14.534], [6.426, 0.661, 8.872], [5.496, 0.935, 10.192], [8.595, 5.29, 12.535], [10.016, 9.482, 6.861], [9.395, 3.806, 5.797], [9.407, 3.139, 10.321], [7.737, 5.759, 11.22], [4.621, 1.223, 15.394], [0.58, 0.2, 6.678], [4.965, 2.811, 12.108], [1.262, 1.297, 7.681], [8.175, 3.65, 8.11], [7.003, 2.709, 5.871], [6.655, 3.275, 10.172], [3.378, 5.345, 11.454], [0.353, 3.848, 6.521], [1.536, 0.612, 9.11], [5.041, 6.431, 7.588], [3.968, 3.224, 9.838], [3.737, 4.37, 6.751], [5.77, 8.36, 16.593], [5.783, 1.675, 6.18], [3.136, 2.977, 6.186], [5.792, 8.95, 18.162], [4.432, 2.27, 5.453], [2.581, 9.601, 14.358], [7.929, 3.869, 6.524], [2.937, 4.439, 10.156], [1.46, 0.048, 10.702], [6.676, 9.743, 8.137], [6.801, 7.912, 6.395], [5.627, 1.62, 7.814], [6.175, 0.134, 5.738], [6.321, 3.303, 14.248], [0.434, 5.36, 7.138], [0.163, 8.031, 6.445], [10.156, 8.454, 9.613], [0.593, 9.198, 10.663], [10.125, 5.37, 11.78], [4.846, -0.117, 13.154], [0.928, 6.899, 7.351], [2.892, 5.455, 8.928], [7.207, 5.324, 6.413], [5.266, 2.52, 10.562], [10.508, 3.904, 11.191], [1.43, 3.927, 10.401], [3.779, 8.014, 12.718], [10.802, 2.276, 19.009], [2.052, -0.169, 22.191], [10.797, 7.936, 24.201], [7.268, 6.208, 20.572], [7.318, 7.534, 18.937], [3.8, 1.247, 22.674], [0.505, 8.987, 19.864], [10.817, 0.901, 20.559], [7.301, -0.122, 24.146], [1.463, 4.044, 18.394], [10.798, 6.496, 22.677], [5.495, 6.446, 18.741], [3.674, 3.806, 20.211], [9.071, 4.841, 20.102], [5.548, 7.61, 22.387], [7.343, 3.725, 20.111], [2.193, 10.117, 19.978], [9.215, 4.043, 15.405], [5.549, 9.084, 23.776], [9.06, 5.082, 22.192], [3.799, -0.122, 24.147], [9.046, 7.608, 22.39], [3.923, 2.29, 18.985], [3.971, 8.938, 20.319], [8.352, 3.743, 12.85], [7.295, 7.936, 24.204], [5.549, 2.362, 22.384], [7.3, 5.127, 24.146], [5.549, 3.833, 23.774], [1.951, 5.1, 20.048], [0.68, 8.627, 16.764], [10.802, 5.127, 24.151], [3.799, 5.128, 24.149], [3.8, 7.938, 24.202], [9.06, -0.17, 22.192], [2.051, 5.08, 22.192], [10.801, -0.124, 24.149], [10.536, 7.554, 18.466], [1.807, 4.913, 15.651], [9.049, 2.359, 22.389], [2.033, 6.671, 18.41], [5.603, 1.138, 18.632], [2.097, 1.261, 18.73], [2.048, 7.609, 22.39], [8.916, 8.799, 18.515], [10.763, 4.214, 16.742], [3.798, 6.498, 22.676], [7.297, 6.498, 22.677], [2.049, 9.083, 23.776], [9.11, 1.092, 18.654], [3.697, 6.268, 20.485], [10.76, 3.668, 20.508], [5.554, -0.165, 22.191], [10.801, 2.686, 24.198], [9.05, 9.082, 23.776], [7.297, 2.688, 24.2], [2.052, 2.359, 22.387], [2.052, 3.832, 23.776], [9.093, 10.131, 20.058], [3.801, 2.687, 24.201], [7.252, 8.952, 20.372], [5.526, 4.943, 20.083], [7.298, 1.249, 22.676], [10.768, 6.285, 20.414], [0.621, 2.189, 16.73], [9.052, 3.832, 23.776], [5.64, 10.179, 20.077], [7.35, 0.981, 20.486], [7.414, 2.282, 18.641], [10.8, 1.246, 22.674], [5.55, 5.083, 22.19], [3.408, 2.662, 17.045], [4.826, 6.736, 11.794], [3.872, 0.962, 20.558], [8.495, 6.342, 13.763], [6.592, 5.132, 16.154], [8.288, 5.981, 15.707], [3.816, 7.652, 18.739], [4.325, 7.552, 16.578], [2.833, 9.363, 18.127], [2.041, 7.667, 15.729], [10.124, 6.257, 16.521], [8.895, 6.271, 18.66], [5.792, 9.379, 15.378], [5.315, 3.508, 16.222], [7.094, 0.826, 14.187], [1.958, 4.807, 13.613], [5.518, 3.625, 18.463], [1.873, 1.828, 14.084], [7.214, 7.56, 16.656], [2.389, 1.035, 16.077], [7.28, 2.386, 16.591], [8.162, 2.475, 14.562], [8.836, 7.964, 10.392], [9.745, 1.365, 14.02], [9.291, 3.643, 18.334]]}, "run_times": ["melt and quench of 2 cells with the learned potential PET-MAD, 64 runs (168 atoms): 2,200 to 5,643 s each on 4 vCPUs (AMD EPYC, Intel Xeon).", "r²SCAN relaxation, 127 runs (168 atoms): 482 to 7,716 s each on 16 vCPUs (AMD EPYC, Intel Xeon).", "HSE06 single point, 4 runs (168 atoms): 494 to 1,278 s each on 16 vCPUs (AMD EPYC, Intel Xeon)."]}